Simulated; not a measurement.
{"formula": "AsS", "space_group": "Pbcn", "property": "point defect", "of": {"defect": "N on S's site", "site": ["S", "8d", 0.1124, 0.3903, 0.5431]}, "method": {"name": "HSE06 supercell at one k-point, with the atoms held where r²SCAN+rVV10 left them after a search in PBEsol, and corrected for its size", "program": "VASP 6.6.1, with our DFT code for the band gap and the permittivities, and pydefect 0.10.1 for the correction"}, "notes": ["Only the nearest neighbours are listed, so longer bonds may be left out.", "A shallow level's depth isn't the hybrid's own, since the model takes its mass and permittivity from the study in r²SCAN."], "caution": "Some of these results are doubtful; see the notes after them.", "values": {"host_band_gap_eV": 1.21, "stable_charges": [0, -1], "transition_levels": [{"charges": "0/-1", "above_valence_band_eV": 0.06, "below_conduction_band_eV": 1.15, "kind": "shallow acceptor"}]}, "structure": {"cell": {"a": 7.481, "b": 10.343, "c": 18.463}, "sites": [["As", "8d", 0.1215, 0.1419, 0.202], ["As", "8d", 0.1283, 0.3723, 0.7936], ["As", "8d", 0.13, 0.0904, 0.9069], ["As", "8d", 0.1363, 0.393, 0.0338], ["S", "8d", 0.1124, 0.3903, 0.5431], ["S", "8d", 0.1161, 0.0672, 0.666], ["S", "8d", 0.1339, 0.1153, 0.4487], ["S", "8d", 0.1354, 0.4175, 0.3257]], "relaxed_in": "r²SCAN+rVV10", "starting_structure": "a calculated one from the Open Quantum Materials Database"}, "ground_state": {"method": "r²SCAN+rVV10", "program": "our DFT code", "energy_above_hull_meV_per_atom": 24, "magnetic_order": "none"}, "notes_on_the_results": {"notes": ["Charges from +1 to −1 were calculated, in a supercell of 128 atoms whose images lie 12.8 Å apart. There, at one mean-value k-point, away from Γ, VASP relaxed eleven defect structures with PBEsol, and then, with r²SCAN+rVV10, the best at each charge that the defect held. A relaxation stops, often at its first step in the second functional, once it is predicted to gain under 4 meV more in the first or 8 meV in the second, and that gain is counted. One that runs out of steps may have up to 50 meV left. The size correction (after Kumagai and Oba) uses a static permittivity of 8.9 to 16.7 by axis. Of three sites it is on the one that is lowest at a charge of −1, by 0.09 and 0.16 eV in PBEsol. Its other charges were started only there, and on another site its levels may differ. Of the four sites that S has, only three were calculated.", "VASP then ran HSE06 on two of the defect's structures and on the perfect cell, with the atoms held. Those are the states that were stable in r²SCAN or might become so, and the hybrid hasn't tested any other charge. The valence-band top is the perfect cell's highest level, moved by r²SCAN's step from its k-point to the true top, and the gap of 1.2 eV is HSE06's by our DFT code.", "As the Fermi level rises through the gap, the defect's charge goes from 0 to −1. (0/−1) is shallow: no deeper state of its hole was found, and a hydrogen-like model with a calculated band mass of 0.73 free-electron masses binds it by roughly 0.061 eV. No positive state was found to be stable in the gap.", "Counting from the valence-band top, the study from r²SCAN+rVV10's energies, in the same gap, has (0/−1) shallow, about 0.061 eV from the valence-band top by a hydrogen-like model.", "At a charge of −1, it has 3 As at 1.89 to 2.01 Å, where S had 2 As at 2.25 to 2.34 Å, and lies 0.8 Å off the site, and one As atom has moved 0.7 Å towards the defect's site.", "In HSE06 some of the charge is in a band at a charge of 0, so that state is left out.", "These further numbers aren't settled. A state at a charge of 0 isn't counted, since some of the charge is in a band. If it is counted, then by HSE06's own states, at 0 and −1, (0/−1) lies 0.05 eV inside the valence band. The energy of so spread a hole depends on the cell. At its one k-point, the perfect crystal's highest filled level lies 0.12 eV below the valence-band top, and the hole gains up to 0.05 eV by exchange with itself.", "The remaining notes are on the crystal's structure and ground state.", "The crystal lies 24 meV per atom above another structure of this formula, a measured one (COD 4102905) in space group P2_1/c, made of separate As₄S₄ molecules.", "At its size, the gap in r²SCAN+rVV10 is typically 20 to 40% too narrow, by our tests, and can be under half the real one."], "on_the_method": {"known_error": "Only two deep acceptors' levels were checked, which were 0.06 and 0.13 eV deeper than measured."}}, "run_times": {"this_property": ["Our DFT code, r²SCAN single point, 2 runs (64 atoms): 16 s (8 k-points) and 33 s (30 k-points) on 16 vCPUs (AMD EPYC).", "Our DFT code, r²SCAN single point with band energies, 5 runs (64 atoms): from 25 s (24 k-points, bands at 4 k-points) to 57 s (24 k-points, bands at 36 k-points) on 16 vCPUs (AMD EPYC), summing to 2.8 min.", "Our DFT code, HSE06 single point with band energies (64 atoms, 4 k-points, bands at 1 k-point): 9.2 min on 32 vCPUs (AMD EPYC).", "Our DFT code, r²SCAN DFPT Γ-point phonons, permittivity and Born charges with their ground state (64 atoms, 30 k-points, further k-points of its own for the field's response): 17 min on 16 vCPUs (AMD EPYC).", "pydefect, finite-size charge corrections, 11 runs: 2 to 4 s each on 4 vCPUs (AMD EPYC), summing to 30 s.", "Its runs, timed or not, include those on the perfect crystal, and the semilocal search for the defect's structures."]}}